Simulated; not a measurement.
{"formula": "Li2Ca7TlN2", "space_group": "Cmmm", "property": "relaxed structure and formation energy", "method": {"name": "r²SCAN", "program": "our DFT code", "known_error": "On alloys and other crystals with few anions or none in our tests, it missed measured formation enthalpies by 0.05 eV per atom and volumes by 1.5% on average. Its competing phases and elements may have used any of our builds. Put on one zero, their energies agreed within 0.13 meV per atom in nine of ten, but about one magnetic run in fifty ended in another state."}, "notes": ["A learned potential took the relaxation's first steps, and DFT finished it. No distortion of lower symmetry was looked for, except any that an order of spins or orbitals brings, so the crystal may be unstable against one.", "The values with spin–orbit coupling rest on a further run, with no atom moved. All the others leave it out. In our tests on six compounds, our DFT code and VASP differed by 0.01 eV per atom on average in the coupling's effect on the formation energy.", "The hull is built from a list of measured and predicted phases of these elements, in the same method. Most of those were relaxed by a learned potential and then loosely by DFT, which in a few left the potential's cell as it was.", "Without spin–orbit coupling, which lowers free atoms of Tl, Pb, Bi and Po, the cohesive energy is too high.", "The states at the Fermi level are averaged over about 0.1 eV.", "A label such as Ca1 counts that element's sites, in the structure's order.", "The formation energy is relative to bcc Li, fcc Ca, hcp Tl and N₂ molecules.", "Our list of phases has no other structure of this formula, so none was compared."], "values": {"formation_energy_eV_per_atom": -0.564, "energy_above_hull_meV_per_atom": 10, "cohesive_energy_eV_per_atom": 3.01, "band_gap_eV": 0.0, "states_at_fermi_level_per_eV_per_atom": 0.51, "unenhanced_sommerfeld_coefficient_mJ_per_K2_per_mol_of_atoms": 1.21, "density_g_per_cm3": 2.8, "volume_Å3_per_atom": 26.07, "magnetic_order": "none", "formation_energy_with_spin_orbit_eV_per_atom": -0.579, "band_gap_with_spin_orbit_eV": 0.0, "states_at_fermi_level_with_spin_orbit_per_eV_per_atom": 0.52, "dimensions_of_bonding": 3, "is_polar": false, "nearest_neighbours_Å": {"Ca–N": 2.29, "Li–Li": 3.09, "Ca–Tl": 3.42}, "neighbours": {"Li": "2 Li at 3.09 Å (105° apart) and 6 Ca (4 at 3.54 and 2 at 3.55 Å)", "Ca1": "2 N at 2.56 Å (180° apart), 8 Ca (4 at 3.41 and 4 at 3.43 Å) and 4 Tl at 3.48 Å", "Ca2 and Ca3": "2 N at 2.46 to 2.47 Å (171 to 172° apart), 2 Tl at 3.42 Å and 8 Ca at 3.41 to 3.49 Å", "Ca4": "1 N at 2.29 Å, 4 Ca at 3.49 Å and 6 Li (4 at 3.54 and 2 at 3.55 Å)", "Tl": "12 Ca (8 at 3.42 and 4 at 3.48 Å) [cuboctahedron]", "N": "6 Ca at 2.29 to 2.56 Å [NCa₆ octahedron, uneven bonds, angles 85 to 95°]"}, "lowest_mixture_of_other_formulas": [{"formula": "Ca2N", "space_group": "R-3m", "share_of_atoms": 0.375, "formation_energy_eV_per_atom": -0.897, "structure_is_from": "the Materials Project"}, {"formula": "Ca6Tl2N", "space_group": "Fm-3m", "share_of_atoms": 0.375, "formation_energy_eV_per_atom": -0.619, "structure_is_from": "Alexandria"}, {"formula": "Li2Ca", "space_group": "Fd-3m", "share_of_atoms": 0.25, "formation_energy_eV_per_atom": -0.023, "structure_is_from": "the Materials Project"}], "energy_above_that_mixture_meV_per_atom": 10}, "structure": {"cell": {"a": 4.901, "b": 25.885, "c": 4.933}, "sites": [["Li", "4i", 0, 0.2137, 0], ["Ca", "2c", 0.5, 0, 0.5], ["Ca", "4i", 0, 0.4079, 0], ["Ca", "4j", 0, 0.0914, 0.5], ["Ca", "4j", 0, 0.3126, 0.5], ["Tl", "2a", 0, 0, 0], ["N", "4j", 0, 0.4011, 0.5]], "relaxed_in": "r²SCAN", "before_relaxation": {"source": "a calculated one, made by putting other elements into a structure from the Materials Project or the Crystallography Open Database and relaxing it with the learned potential PET-OMat", "space_group": "Cmmm", "cell": {"a": 4.946, "b": 25.642, "c": 4.945}, "sites": [["Li", "4i", 0, 0.2133, 0], ["Ca", "2c", 0.5, 0, 0.5], ["Ca", "4i", 0, 0.4058, 0], ["Ca", "4j", 0, 0.0939, 0.5], ["Ca", "4j", 0, 0.3098, 0.5], ["Tl", "2a", 0, 0, 0], ["N", "4j", 0, 0.3996, 0.5]]}}, "notes_on_the_results": {"notes": ["No moments survive from a start with parallel spins."]}, "run_times": {"relaxation_and_ground_state": ["The learned potential PET-MAD, first guess at the structure, which DFT may not use (12 atoms): 20 s on 4 vCPUs (AMD EPYC).", "Our DFT code, r²SCAN single point, 3 runs (12 atoms): from 15 s (100 k-points, light settings) to 2.0 min (30 k-points, spin-polarised) on 4 vCPUs (Intel Xeon), summing to 2.6 min.", "Our DFT code, r²SCAN relaxation, 2 runs (12 atoms): 11 s (128 k-points, 7 steps) and 18 s (280 k-points, 5 steps) on 16 vCPUs.", "Our DFT code, r²SCAN single point with band energies (12 atoms, 160 k-points, bands at 150 k-points): 12 s on 16 vCPUs (Intel Xeon).", "Our DFT code, r²SCAN single point with density of states (12 atoms, 72 k-points, 576-point k-mesh for the density of states): 11 s on 16 vCPUs (Intel Xeon).", "Our DFT code, r²SCAN+SOC single point with density of states (12 atoms, 72 k-points, 576-point k-mesh for the density of states): 42 s on 16 vCPUs (Intel Xeon).", "Together these used 37 vCPU-minutes."]}}